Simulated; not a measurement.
{"subject": "A step of wet etching: the Si–O bond of Si(OH)₃–OB(OH)₃⁻, attacked in water by HF₂⁻, with 3 further water molecules", "context": "The cluster is a free molecule that stands for one site of borosilicate glass, with no lattice to hold it. The etchant is met in buffered and dilute HF. Clusters and etchants are crossed systematically, so this needn't be a workable etch, and one step's rate isn't a film's etch rate.", "cluster_smiles": "O[B-](O)(O)[O:2][Si:1](O)(O)O", "etchant_smiles": "[F-:3].F", "numbered_atoms": "1 is the centre, 2 leaves it, and 3 or an atom like it attacks. Protons on N, O, S and halogens are free to move, so the names are of the starting forms.", "total_charge": -2, "method": {"search": "A learned potential (OrbMol-v2), with a correction for the solvent that we fitted to DFT, searched at random for the complexes, intermediates and saddles, with protons passing directly or by way of the other molecules. It kept only paths on which the named etchant breaks the named bond, though a water may bind the centre too, and which leave the cluster's other bonds whole. So an attack by another of the molecules, on another bond or on a capping group may be faster. Most of that search ran on a quicker network that we taught to copy the potential, which then refined the lowest. All structures are closed shells, so no path by way of radicals, or of the solid's own electrons and holes, was searched.", "structures_and_vibrations": "B3LYP-D4 in PySCF, in a C-PCM continuum of water with SMD's radii (but at least 2 Å for metals), then converged the lowest candidates, followed each saddle downhill to both its ends by relaxations in short steps, and gave the vibrations, by differences of its forces. Its basis is def2-SVP on H to F, and def2-TZVP on heavier atoms without the main groups' f functions, with diffuse functions on N, chalcogens and halogens. Every structure, vibration and energy here is from DFT or beyond. ", "energies": "Final energies are single points by PySCF, in the def2-TZVPD basis with density fitting, in SMD's continuum of water at 25 °C, with SMD18's radii for Br and I and at least 2 Å for each metal. Elements past Kr have def2's scalar-relativistic core potentials, and there is no other relativity, no spin–orbit coupling and no counterpoise correction. The second continuum is C-PCM, with 1.2 times the van der Waals radii (1.32 Å for H, and at least 2.4 Å for metals) and no surface tensions. The values in a vacuum are on the same structures. There most ions with two or more negative charges don't bind their last electrons, which only the basis holds in. CCSD(T) is a composite estimate of its basis limit in a vacuum, with ωB97M-V's solvation energy added: Hartree–Fock in quadruple zeta, MP2's correlation extrapolated from triple and quadruple zeta (both by PySCF), and Psi4's DLPNO-CCSD(T) less its local MP2 in triple zeta, with its normal cut-offs, but for a tight one on pairs and looser ones on triples. The bases are jun-cc-pV(n+d)Z for H, B to F and Al to Cl, cc-pwCVnZ for the d block, and aug-cc-pwCVnZ less its highest diffuse shell for the heavier p block, with core potentials from Cu on. The d block's outer cores and the heavier p block's d shells are correlated, and other cores are frozen. On 14 small reactions of ours, the local approximation was 0.014 eV (0.6% of their mean size) from canonical CCSD(T) on average, and at most 0.04 eV (3%), and bound every complex a little too weakly.", "charges_and_bond_orders": "Charges, Wiberg's bond orders (both in intrinsic atomic orbitals) and frontier levels are ωB97M-V's in SMD. Atoms are numbered by their lines in that point's own structure, and angles are in degrees.", "free_energies": "A free energy adds to each method's energy the zero-point and thermal terms of a rigid rotor and harmonic oscillator, with Grimme's free-rotor entropy for soft modes, at 1 mol/L. Each state is the lowest arrangement that was found for it, with no symmetry number or entropy of conformers, so values are for one bond. Changes of conformer and of hydrogen bonds, the moves of protons away from an intermediate's centre or within the reactants' and products' complexes, and a metal's uptake of water are all taken to be fast.", "barriers_and_rates": "The barrier is the largest rise in free energy along the path, from the separate reactants, their complex, or any intermediate that is reached before that rise's top. B3LYP-D4, with estimated thermal terms, judges which minima off the path are so reached. But where such a minimum seemed deep enough to raise the barrier, and its way in lay within about 30 kJ/mol of that top, ωB97M-V at 25 °C settles it for all methods. Every method's barrier is along the path that is lowest by ωB97M-V, which needn't be its own lowest. Rates are Eyring's, with no tunnelling or recrossing. The continuum is that of pure water at 25 °C at every temperature, which is a rough stand-in for a hot or concentrated bath, and its own entropy is counted in the energy. Bringing molecules together costs a gas's entropy here, so a barrier from the separate reactants probably grows too fast with temperature, by roughly 15 kJ/mol in 100 K, and these rates give no reliable activation energy."}, "known_errors": "These calculations missed their check against measurements, in every method. On 31 measured rates of molecules in water, ωB97M-V's barriers are 13 kJ/mol (17%) off on average, which is over a hundredfold in rate. It orders 49 of 53 clearly different pairs of molecules' rates rightly, but its differences are about as far off as the measured ones are large. Against 19 etch rates of Si, Ge and their compounds, each taken as one site's barrier, it's 27 kJ/mol (30%) off, and orders only 16 of 21 clear pairs rightly, so it doesn't predict selectivities. Its 22 activation energies are 30 kJ/mol (51%) too low on average. No molecule tested an oxidation, fluoride's attack on Si, or any bond of Si or Ge but Si–O, and nothing tested HfO₂, ZrO₂, a low-k film or any III–V compound but AlN. For Si–O bonds, ωB97M-V's barriers are 13 kJ/mol (19%) too high on average for four methylsiloxanes with H₃O⁺ and OH⁻, but 30 (30%) too low against six etch rates of silica. In our own tests, three new searches in place of the one, with an earlier and less thorough way of following them up, moved 102 barriers by 4 kJ/mol (6%) on average, 13 of them by over 10, and by at most 26. Converging and vibrating the structures again in a triple-zeta basis on every atom moved 21 smaller cases' barriers by 1.2 kJ/mol (1.4%) on average, and by at most 4. The forces leave out the grid's response. Adding it, on a finer grid, moved 34 structures' free energies by 0.3 kJ/mol on average (0.4% of a typical barrier), and by at most 3.", "separate_reactants": {"about": "The zero of every level is the cluster alone at 1 mol/L, and the etchant together with its waters at 1 mol/L, each in the continuum. The etchant's waters are arranged as in a further search, for forms with fewer hydrogen bonds, whose softer vibrations lower the free energy. ", "cluster": {"centre": "Si6", "centre's_charge": 1.94, "centre's_neighbours": [{"atoms": "Si6–O5", "group": "O(B), which leaves", "length_ang": 1.614, "bond_order": 0.78, "charge": -0.95, "hydrogen_bonds_accepted": 0}, {"atoms": "Si6–O7", "group": "OH", "length_ang": 1.648, "bond_order": 0.73, "charge": -0.95, "hydrogen_bonds_accepted": 0, "angle_from_the_leaving_atom": 108}, {"atoms": "Si6–O8", "group": "OH", "length_ang": 1.643, "bond_order": 0.74, "charge": -0.92, "hydrogen_bonds_accepted": 0, "angle_from_the_leaving_atom": 112}, {"atoms": "Si6–O9", "group": "OH", "length_ang": 1.647, "bond_order": 0.72, "charge": -0.92, "hydrogen_bonds_accepted": 0, "angle_from_the_leaving_atom": 114}], "highest_filled_eV": -10.25, "lowest_empty_eV": 0.654}, "etchant_with_its_waters": {"molecules": "HF₂⁻ + 3 H₂O", "highest_filled_eV": -11.33, "imaginary_modes_counted_as_real_per_cm": ["52i"]}}, "mechanism": "associative: the centre takes a new group, and the bond breaks afterwards", "lowest_path_found": [{"point": "the reactants' complex", "molecules": "BSiH₇O₇ + 2 F⁻ + 3 H₂O", "free_energy_at_25_C_kJ_per_mol": {"ωB97M-V": 16.6, "PBE0-D3(BJ)": 10.2, "r²SCAN-D4": -1.3, "LC-ωPBE-D3(BJ)": 21.4, "ωB97M-V in C-PCM": 10.5}, "energy_without_thermal_terms_by_ωB97M-V_kJ_per_mol": -75.8, "centre": "Si6", "centre's_charge": 1.93, "centre's_neighbours": [{"atoms": "Si6–O5", "group": "O(B), which leaves", "length_ang": 1.611, "bond_order": 0.75, "charge": -0.9, "hydrogen_bonds_accepted": 0}, {"atoms": "Si6–O7", "group": "OH", "length_ang": 1.635, "bond_order": 0.76, "charge": -0.95, "hydrogen_bonds_accepted": 0, "angle_from_the_leaving_atom": 112}, {"atoms": "Si6–O8", "group": "OH", "length_ang": 1.637, "bond_order": 0.76, "charge": -0.96, "hydrogen_bonds_accepted": 0, "angle_from_the_leaving_atom": 111}, {"atoms": "Si6–O9", "group": "OH", "length_ang": 1.649, "bond_order": 0.72, "charge": -0.93, "hydrogen_bonds_accepted": 0, "angle_from_the_leaving_atom": 110}]}, {"point": "saddle 1", "what": "Between the two ends of its descents, Si6–F10 forms.", "unstable_mode_per_cm": "186i", "that_mode_mostly_changes": ["Si6–F10"], "free_energy_at_25_C_kJ_per_mol": {"ωB97M-V": 63.5, "PBE0-D3(BJ)": 66.8, "r²SCAN-D4": 51.6, "LC-ωPBE-D3(BJ)": 73.7, "ωB97M-V in C-PCM": 59.6}, "energy_without_thermal_terms_by_ωB97M-V_kJ_per_mol": -35.3, "centre": "Si6", "centre's_charge": 1.89, "centre's_neighbours": [{"atoms": "Si6–O5", "group": "O(B), which leaves", "length_ang": 1.631, "bond_order": 0.72, "charge": -0.91, "hydrogen_bonds_accepted": 0}, {"atoms": "Si6–O7", "group": "OH", "length_ang": 1.66, "bond_order": 0.72, "charge": -0.92, "hydrogen_bonds_accepted": 0, "angle_from_the_leaving_atom": 118}, {"atoms": "Si6–O8", "group": "OH", "length_ang": 1.675, "bond_order": 0.68, "charge": -0.89, "hydrogen_bonds_accepted": 1, "angle_from_the_leaving_atom": 117}, {"atoms": "Si6–O9", "group": "OH", "length_ang": 1.686, "bond_order": 0.66, "charge": -0.95, "hydrogen_bonds_accepted": 1, "angle_from_the_leaving_atom": 103}, {"atoms": "Si6–F10", "group": "F", "length_ang": 2.177, "bond_order": 0.23, "charge": -0.71, "hydrogen_bonds_accepted": 1, "angle_from_the_leaving_atom": 83}]}, {"point": "intermediate 1", "what": "an adduct", "molecules": "BSiH₇O₇F⁻ + F⁻ + 3 H₂O", "free_energy_at_25_C_kJ_per_mol": {"ωB97M-V": 53.3, "PBE0-D3(BJ)": 57.4, "r²SCAN-D4": 42.0, "LC-ωPBE-D3(BJ)": 63.8, "ωB97M-V in C-PCM": 52.1}, "energy_without_thermal_terms_by_ωB97M-V_kJ_per_mol": -46.7, "centre": "Si6", "centre's_charge": 1.88, "centre's_neighbours": [{"atoms": "Si6–O5", "group": "O(B), which leaves", "length_ang": 1.652, "bond_order": 0.7, "charge": -0.91, "hydrogen_bonds_accepted": 0}, {"atoms": "Si6–O7", "group": "OH", "length_ang": 1.682, "bond_order": 0.69, "charge": -0.93, "hydrogen_bonds_accepted": 0, "angle_from_the_leaving_atom": 119}, {"atoms": "Si6–O8", "group": "OH", "length_ang": 1.701, "bond_order": 0.66, "charge": -0.89, "hydrogen_bonds_accepted": 1, "angle_from_the_leaving_atom": 119}, {"atoms": "Si6–O9", "group": "OH", "length_ang": 1.731, "bond_order": 0.59, "charge": -0.96, "hydrogen_bonds_accepted": 1, "angle_from_the_leaving_atom": 99}, {"atoms": "Si6–F10", "group": "F", "length_ang": 1.847, "bond_order": 0.39, "charge": -0.65, "hydrogen_bonds_accepted": 1, "angle_from_the_leaving_atom": 87}]}, {"point": "saddle 2", "what": "Between the two ends of its descents, Si6–O5 breaks, H17 moves from F10 to O12 and H23 moves from O12 to O5.", "unstable_mode_per_cm": "926i", "that_mode_mostly_changes": ["O12–H23", "O5–H23"], "free_energy_at_25_C_kJ_per_mol": {"ωB97M-V": 66.1, "PBE0-D3(BJ)": 64.9, "r²SCAN-D4": 49.2, "LC-ωPBE-D3(BJ)": 68.5, "ωB97M-V in C-PCM": 61.6}, "energy_without_thermal_terms_by_ωB97M-V_kJ_per_mol": -7.2, "centre": "Si6", "centre's_charge": 1.9, "centre's_neighbours": [{"atoms": "Si6–O5", "group": "OH(B), which leaves", "length_ang": 1.872, "bond_order": 0.44, "charge": -0.81, "hydrogen_bonds_accepted": 1}, {"atoms": "Si6–O7", "group": "OH", "length_ang": 1.677, "bond_order": 0.7, "charge": -0.94, "hydrogen_bonds_accepted": 0, "angle_from_the_leaving_atom": 91}, {"atoms": "Si6–O8", "group": "OH", "length_ang": 1.669, "bond_order": 0.71, "charge": -0.95, "hydrogen_bonds_accepted": 0, "angle_from_the_leaving_atom": 91}, {"atoms": "Si6–O9", "group": "OH", "length_ang": 1.683, "bond_order": 0.69, "charge": -0.92, "hydrogen_bonds_accepted": 0, "angle_from_the_leaving_atom": 89}, {"atoms": "Si6–F11", "group": "F", "length_ang": 1.712, "bond_order": 0.48, "charge": -0.67, "hydrogen_bonds_accepted": 0, "angle_from_the_leaving_atom": 177}], "other_changing_bonds": [{"atoms": "O5–H23", "length_ang": 1.208, "bond_order": 0.42}, {"atoms": "F10–H17", "length_ang": 1.075, "bond_order": 0.47}, {"atoms": "O12–H17", "length_ang": 1.292, "bond_order": 0.36}, {"atoms": "O12–H23", "length_ang": 1.217, "bond_order": 0.42}]}, {"point": "the products' complex", "molecules": "BH₄O₄⁻ + SiH₃O₃F + F⁻ + 3 H₂O", "free_energy_at_25_C_kJ_per_mol": {"ωB97M-V": 14.5, "PBE0-D3(BJ)": 9.8, "r²SCAN-D4": -3.9, "LC-ωPBE-D3(BJ)": 23.6, "ωB97M-V in C-PCM": 4.9}, "energy_without_thermal_terms_by_ωB97M-V_kJ_per_mol": -77.1, "centre": "Si6", "centre's_charge": 1.98, "centre's_neighbours": [{"atoms": "Si6–O5", "group": "OH(B), which leaves", "length_ang": 3.414, "bond_order": 0, "charge": -0.77, "hydrogen_bonds_accepted": 1}, {"atoms": "Si6–O7", "group": "OH", "length_ang": 1.626, "bond_order": 0.76, "charge": -0.95, "hydrogen_bonds_accepted": 1}, {"atoms": "Si6–O8", "group": "OH", "length_ang": 1.624, "bond_order": 0.78, "charge": -0.95, "hydrogen_bonds_accepted": 0}, {"atoms": "Si6–O9", "group": "OH", "length_ang": 1.624, "bond_order": 0.78, "charge": -0.95, "hydrogen_bonds_accepted": 0}, {"atoms": "Si6–F11", "group": "F", "length_ang": 1.612, "bond_order": 0.61, "charge": -0.59, "hydrogen_bonds_accepted": 0}], "imaginary_modes_counted_as_real_per_cm": ["39i"]}], "barrier": {"at_25_C_kJ_per_mol": {"ωB97M-V": 66.1, "PBE0-D3(BJ)": 66.8, "r²SCAN-D4": 52.9, "LC-ωPBE-D3(BJ)": 73.7, "ωB97M-V in C-PCM": 61.6}, "range_over_the_methods_kJ_per_mol": 20.8, "that_range_as_percent_of_ωB97M-V's_barrier": 31, "by_ωB97M-V_it_runs": "from the separate reactants to saddle 2", "its_parts_by_ωB97M-V_kJ_per_mol": {"energy_in_a_vacuum": 230.7, "the_continuum": -237.8, "zero_point_energy": 6.4, "thermal_enthalpy": -8.2, "minus_T_times_entropy": 75.0}, "the_same_rise_by_the_structures'_B3LYP-D4_kJ_per_mol": 73.5}, "rates": [{"celsius": 25, "barrier_by_ωB97M-V_kJ_per_mol": 66.1, "log10_of_the_rate_per_second_with_1_mol_per_L_of_etchant": {"ωB97M-V": 1.2, "PBE0-D3(BJ)": 1.1, "r²SCAN-D4": 3.5, "LC-ωPBE-D3(BJ)": -0.1, "ωB97M-V in C-PCM": 2.0}, "log10_of_the_dilute_rate_constant_from_the_separate_reactants_by_ωB97M-V_L_per_mol_s": 1.2}, {"celsius": 80, "barrier_by_ωB97M-V_kJ_per_mol": 79.4, "log10_of_the_rate_per_second_with_1_mol_per_L_of_etchant": {"ωB97M-V": 1.1, "PBE0-D3(BJ)": 0.9, "r²SCAN-D4": 3.1, "LC-ωPBE-D3(BJ)": -0.1, "ωB97M-V in C-PCM": 1.8}}], "another_path": {"mechanism": "associative: the centre takes a new group, and the bond breaks afterwards", "points": ["the reactants' complex", {"point": "saddle 3", "what": "Between the two ends of its descents, Si6–F10 forms and H21 moves from F11 to O5.", "unstable_mode_per_cm": "182i", "that_mode_mostly_changes": ["Si6–F10"], "free_energy_at_25_C_kJ_per_mol": {"ωB97M-V": 66.9, "PBE0-D3(BJ)": 72.6, "r²SCAN-D4": 60.2, "LC-ωPBE-D3(BJ)": 75.0, "ωB97M-V in C-PCM": 63.6}, "energy_without_thermal_terms_by_ωB97M-V_kJ_per_mol": -10.1, "centre": "Si6", "centre's_charge": 1.91, "centre's_neighbours": [{"atoms": "Si6–O5", "group": "O(B), which leaves", "length_ang": 1.664, "bond_order": 0.64, "charge": -0.87, "hydrogen_bonds_accepted": 1}, {"atoms": "Si6–O7", "group": "OH", "length_ang": 1.651, "bond_order": 0.74, "charge": -0.91, "hydrogen_bonds_accepted": 0, "angle_from_the_leaving_atom": 99}, {"atoms": "Si6–O8", "group": "OH", "length_ang": 1.659, "bond_order": 0.7, "charge": -0.89, "hydrogen_bonds_accepted": 1, "angle_from_the_leaving_atom": 101}, {"atoms": "Si6–O9", "group": "OH", "length_ang": 1.657, "bond_order": 0.71, "charge": -0.91, "hydrogen_bonds_accepted": 1, "angle_from_the_leaving_atom": 100}, {"atoms": "Si6–F10", "group": "F", "length_ang": 2.255, "bond_order": 0.2, "charge": -0.72, "hydrogen_bonds_accepted": 1, "angle_from_the_leaving_atom": 179}], "other_changing_bonds": [{"atoms": "O5–H21", "length_ang": 1.339, "bond_order": 0.29}, {"atoms": "F11–H21", "length_ang": 1.05, "bond_order": 0.51}]}, {"point": "intermediate 2", "what": "an adduct", "molecules": "BSiH₇O₇F⁻ + F⁻ + 3 H₂O", "free_energy_at_25_C_kJ_per_mol": {"ωB97M-V": 34.1, "PBE0-D3(BJ)": 38.5, "r²SCAN-D4": 24.3, "LC-ωPBE-D3(BJ)": 44.2, "ωB97M-V in C-PCM": 28.0}, "energy_without_thermal_terms_by_ωB97M-V_kJ_per_mol": -65.3, "centre": "Si6", "centre's_charge": 1.91, "centre's_neighbours": [{"atoms": "Si6–O5", "group": "OH(B), which leaves", "length_ang": 1.935, "bond_order": 0.38, "charge": -0.74, "hydrogen_bonds_accepted": 0}, {"atoms": "Si6–O7", "group": "OH", "length_ang": 1.684, "bond_order": 0.67, "charge": -0.89, "hydrogen_bonds_accepted": 1, "angle_from_the_leaving_atom": 85}, {"atoms": "Si6–O8", "group": "OH", "length_ang": 1.659, "bond_order": 0.73, "charge": -0.94, "hydrogen_bonds_accepted": 0, "angle_from_the_leaving_atom": 91}, {"atoms": "Si6–O9", "group": "OH", "length_ang": 1.652, "bond_order": 0.74, "charge": -0.95, "hydrogen_bonds_accepted": 0, "angle_from_the_leaving_atom": 90}, {"atoms": "Si6–F11", "group": "F", "length_ang": 1.709, "bond_order": 0.49, "charge": -0.66, "hydrogen_bonds_accepted": 0, "angle_from_the_leaving_atom": 176}]}, {"point": "saddle 4", "what": "Between the two ends of its descents, Si6–O5 breaks.", "unstable_mode_per_cm": "131i", "that_mode_mostly_changes": ["O5–Si6"], "free_energy_at_25_C_kJ_per_mol": {"ωB97M-V": 43.1, "PBE0-D3(BJ)": 46.1, "r²SCAN-D4": 32.3, "LC-ωPBE-D3(BJ)": 55.3, "ωB97M-V in C-PCM": 36.6}, "energy_without_thermal_terms_by_ωB97M-V_kJ_per_mol": -54.2, "centre": "Si6", "centre's_charge": 1.93, "centre's_neighbours": [{"atoms": "Si6–O5", "group": "OH(B), which leaves", "length_ang": 2.269, "bond_order": 0.23, "charge": -0.75, "hydrogen_bonds_accepted": 0}, {"atoms": "Si6–O7", "group": "OH", "length_ang": 1.667, "bond_order": 0.69, "charge": -0.89, "hydrogen_bonds_accepted": 1, "angle_from_the_leaving_atom": 80}, {"atoms": "Si6–O8", "group": "OH", "length_ang": 1.633, "bond_order": 0.77, "charge": -0.94, "hydrogen_bonds_accepted": 0, "angle_from_the_leaving_atom": 87}, {"atoms": "Si6–O9", "group": "OH", "length_ang": 1.631, "bond_order": 0.78, "charge": -0.94, "hydrogen_bonds_accepted": 0, "angle_from_the_leaving_atom": 85}, {"atoms": "Si6–F11", "group": "F", "length_ang": 1.665, "bond_order": 0.54, "charge": -0.64, "hydrogen_bonds_accepted": 0, "angle_from_the_leaving_atom": 176}]}, "the products' complex"], "barrier_at_25_C_kJ_per_mol": {"ωB97M-V": 66.9, "PBE0-D3(BJ)": 72.6, "r²SCAN-D4": 61.5, "LC-ωPBE-D3(BJ)": 75.0, "ωB97M-V in C-PCM": 63.6}}, "net_reaction": {"about": "That bond's reaction with the neutral reagent, between separate molecules in the continuum with no explicit water, each at 1 mol/L but for water, which is pure. Against eight measured equilibria, ωB97M-V's net reactions are 28 kJ/mol (109%) too favourable for the four in which HF replaces a borate's OH, and 6 (47%) off on average for the rest. Against the NBS tables (Wagman et al., J. Phys. Chem. Ref. Data 11, Suppl. 2, 1982), ωB97M-V in SMD hydrates a lone HF 14 kJ/mol (43%) too weakly, and a water 4 kJ/mol (16%) too strongly, which by itself makes the side with HF too high.", "smiles": "F + O[B-](O)(O)O[Si](O)(O)O >> O[B-](O)(O)O + O[Si](O)(O)F", "free_energy_at_25_C_kJ_per_mol": {"ωB97M-V": -22.9, "PBE0-D3(BJ)": -22.2, "r²SCAN-D4": -24.3, "LC-ωPBE-D3(BJ)": -22.4, "CCSD(T)": -24.1, "ωB97M-V in C-PCM": -12.1}, "energy_without_thermal_terms_by_ωB97M-V_kJ_per_mol": -8.0}, "other_saddles_or_held_points": {"about": "These are the structures' own B3LYP-D4 energies, with no thermal terms, above the reactants' complex. None is on the paths above.", "list": [{"between": ["intermediate 2", "intermediate 1"], "is_a_saddle": true, "energy_kJ_per_mol": 91.5, "changing_bonds_ang": ["O–H 1.23", "F–H 1.07", "O–H 1.30", "O–H 1.20"]}]}, "starts_in_the_search": 10070, "doubts": ["With a charge of -2, the continuum's errors are likely to be much larger than usual."], "series": ["Si(OH)₃ bound to a glass's dopant through O, in which what changes is the group that leaves", "Si(OH)₃–OB(OH)₃⁻ with each etchant"], "structures_ang": {"the separate cluster": ["O 0.660 1.248 1.490", "B -0.306 0.171 1.247", "O -1.545 0.783 0.691", "O -0.539 -0.553 2.501", "O 0.184 -0.794 0.209", "Si 0.475 -0.448 -1.340", "O -0.612 0.690 -1.827", "O 0.408 -1.780 -2.300", "O 2.016 0.052 -1.638", "H 1.458 0.896 1.908", "H -1.823 1.538 1.226", "H -1.114 -1.315 2.348", "H -1.157 0.959 -1.045", "H -0.431 -2.262 -2.340", "H 2.328 0.815 -1.130"], "the reactants' complex": ["O -2.637 0.212 0.409", "B -1.276 -0.108 0.819", "O -0.710 -1.095 -0.258", "O -1.168 -0.788 2.103", "O -0.516 1.113 0.840", "Si 0.915 1.784 0.530", "O 2.105 1.153 1.456", "O 1.276 1.705 -1.065", "O 0.908 3.377 0.958", "F 1.307 -2.436 0.146", "F -0.109 0.017 -2.452", "O 1.522 -1.260 2.470", "O -2.453 1.330 -2.151", "O 2.001 -1.718 -2.345", "H -3.200 -0.575 0.386", "H 0.136 -1.655 -0.029", "H -1.711 -1.588 2.140", "H 1.937 0.258 1.864", "H 0.758 1.074 -1.637", "H 0.428 3.984 0.376", "H -0.538 -0.670 -1.161", "H 1.586 -1.782 1.627", "H 0.548 -1.112 2.529", "H -2.614 0.987 -1.243", "H -1.601 0.901 -2.389", "H 1.831 -2.031 -1.425", "H 1.273 -1.077 -2.498"], "saddle 1": ["O 0.902 2.499 -1.296", "B 1.078 1.067 -1.203", "O 2.273 0.609 -1.870", "O -0.156 0.426 -2.023", "O 1.032 0.513 0.125", "Si 0.156 0.828 1.465", "O 0.878 1.727 2.659", "O -0.983 -0.312 1.923", "O -0.908 2.035 0.961", "F 1.437 -0.706 2.327", "F -2.325 1.264 -1.178", "O 1.389 -2.675 0.633", "O -0.485 -2.125 -1.351", "O -2.747 -1.100 -0.065", "H 0.261 2.786 -0.625", "H 2.367 1.023 -2.738", "H -0.210 -0.561 -1.840", "H 1.539 1.193 3.125", "H -0.545 -1.085 2.313", "H -1.519 1.777 0.229", "H -1.067 0.805 -1.719", "H 1.455 -1.908 1.271", "H 2.258 -2.722 0.207", "H -1.325 -1.904 -0.881", "H 0.170 -2.318 -0.636", "H -2.711 -0.234 -0.547", "H -2.213 -0.902 0.737"], "intermediate 1": ["O 0.856 2.510 -1.232", "B 1.082 1.083 -1.204", "O 2.276 0.690 -1.921", "O -0.151 0.435 -2.041", "O 1.078 0.470 0.091", "Si 0.270 0.738 1.506", "O 0.917 1.809 2.631", "O -1.006 -0.300 1.937", "O -0.817 1.967 0.955", "F 1.367 -0.549 2.249", "F -2.336 1.231 -1.209", "O 1.330 -2.736 0.669", "O -0.492 -2.138 -1.381", "O -2.722 -1.108 -0.072", "H 0.242 2.717 -0.501", "H 2.337 1.149 -2.770", "H -0.196 -0.550 -1.865", "H 1.610 1.400 3.167", "H -0.691 -1.115 2.353", "H -1.451 1.679 0.264", "H -1.068 0.801 -1.733", "H 1.414 -1.930 1.231", "H 2.211 -2.867 0.288", "H -1.325 -1.902 -0.905", "H 0.155 -2.350 -0.667", "H -2.698 -0.248 -0.568", "H -2.189 -0.886 0.727"], "saddle 2": ["O 0.422 -0.581 -2.115", "B 1.115 -0.682 -0.808", "O 1.190 -2.049 -0.301", "O 2.486 -0.162 -0.943", "O 0.318 0.176 0.142", "Si 0.005 2.010 -0.052", "O -0.914 1.746 -1.430", "O 1.637 2.310 -0.229", "O -0.710 2.015 1.471", "F -3.617 0.185 1.396", "F -0.332 3.686 -0.142", "O -1.658 -1.031 0.862", "O 1.736 -0.191 2.522", "O -1.950 -2.005 -1.729", "H 0.969 -0.919 -2.837", "H 0.310 -2.445 -0.244", "H -2.717 -0.358 1.168", "H -0.685 0.889 -1.842", "H 2.142 1.487 -0.423", "H -0.719 1.162 1.925", "H 3.055 -0.536 -0.256", "H -1.410 -1.604 1.602", "H -0.665 -0.423 0.508", "H 1.249 -0.059 1.675", "H 1.845 0.703 2.877", "H -1.971 -1.779 -0.772", "H -1.132 -1.545 -2.021"], "the products' complex": ["O 2.541 0.703 -1.368", "B 1.649 0.387 -0.235", "O 1.566 -1.091 -0.171", "O 2.150 0.922 1.060", "O 0.323 1.015 -0.384", "Si -1.000 0.051 2.612", "O -1.284 1.281 1.586", "O -1.696 -1.344 2.157", "O 0.584 -0.091 2.943", "F -1.386 -0.212 -2.073", "F -1.738 0.412 3.999", "O -3.248 0.888 -0.529", "O 0.882 -0.231 -3.511", "O -0.938 -2.088 -0.268", "H 2.612 1.661 -1.484", "H 2.064 -1.493 -0.895", "H 3.060 0.629 1.210", "H -0.634 1.268 0.794", "H -1.470 -1.662 1.229", "H 1.227 0.302 2.276", "H -1.252 -1.455 -0.964", "H -2.727 1.065 0.277", "H -2.586 0.483 -1.145", "H 1.511 0.106 -2.835", "H 0.016 -0.251 -3.036", "H -0.241 0.566 -1.054", "H 0.016 -1.823 -0.190"], "saddle 3": ["O -0.552 -0.829 2.846", "B -0.817 -1.102 1.415", "O -0.301 -2.381 0.957", "O -2.264 -1.129 1.207", "O -0.198 0.048 0.609", "Si 1.050 0.027 -0.492", "O 1.430 1.634 -0.472", "O 0.258 -0.533 -1.838", "O 2.088 -1.024 0.258", "F 2.758 0.008 -1.964", "F -1.454 2.065 0.841", "O -2.519 -0.952 -1.551", "O 2.437 1.519 -4.059", "O -1.931 1.449 3.543", "H 0.393 -0.687 2.997", "H 0.663 -2.340 0.860", "H -2.693 -0.380 1.643", "H 2.157 1.836 -1.081", "H 0.842 -0.623 -2.606", "H 2.876 -1.176 -0.288", "H -0.893 1.186 0.727", "H -2.513 -1.017 -0.566", "H -1.574 -0.807 -1.764", "H 1.507 1.787 -4.020", "H 2.562 0.938 -3.259", "H -1.423 0.614 3.394", "H -1.891 1.868 2.663"], "intermediate 2": ["O 1.970 -0.148 -1.352", "B 1.577 -0.450 0.017", "O 1.401 -1.900 0.078", "O 2.522 0.061 1.019", "O 0.268 0.289 0.342", "Si -0.709 0.554 1.991", "O -1.131 2.044 1.329", "O -1.657 -0.772 1.683", "O 0.690 0.409 2.856", "F -1.432 0.063 -1.709", "F -1.599 0.884 3.413", "O 0.332 -0.696 -3.522", "O -1.603 2.670 -1.356", "O -1.258 -2.332 -0.622", "H 2.157 0.795 -1.451", "H 1.327 -2.198 0.996", "H 3.299 -0.511 1.086", "H -1.734 2.538 1.904", "H -1.475 -1.319 0.888", "H 1.503 0.270 2.308", "H -0.286 -2.311 -0.467", "H 1.050 -0.594 -2.858", "H -0.444 -0.414 -2.977", "H -1.419 2.596 -0.395", "H -1.588 1.718 -1.625", "H -0.342 0.255 -0.443", "H -1.419 -1.500 -1.133"], "saddle 4": ["O 1.565 -1.620 -0.461", "B 1.664 -0.217 -0.017", "O 2.487 -0.185 1.218", "O 2.236 0.678 -1.041", "O 0.300 0.263 0.307", "Si -0.944 -0.162 2.156", "O -1.347 1.435 1.901", "O -1.716 -1.288 1.260", "O 0.483 -0.499 2.872", "F -1.377 0.297 -1.917", "F -1.879 -0.368 3.518", "O -2.732 2.036 -0.505", "O 0.720 0.984 -3.336", "O -0.982 -2.180 -1.206", "H 2.406 -1.954 -0.802", "H 2.813 0.712 1.380", "H 3.140 0.411 -1.263", "H -1.932 1.789 2.590", "H -1.389 -1.586 0.374", "H 1.307 -0.402 2.316", "H -1.203 -1.293 -1.596", "H -2.289 1.897 0.356", "H -2.263 1.391 -1.097", "H 1.353 0.897 -2.586", "H -0.135 0.745 -2.898", "H -0.271 0.322 -0.490", "H -0.012 -2.105 -1.031"]}, "run_times": ["search by a learned potential (OrbMol-v2) plus a model of solvation (27 atoms): 656 s on 32 vCPUs (Intel Xeon).", "convergence of saddles, with the descents to their ends, by B3LYP-D4 in C-PCM water, in PySCF, 5 runs (27 atoms): 775 to 815 s each on 8 vCPUs (AMD EPYC, Intel Xeon).", "relaxation of the lowest candidates by B3LYP-D4 in C-PCM water, in PySCF, 4 runs (27 atoms): 394 to 424 s each on 8 vCPUs (AMD EPYC, Intel Xeon).", "vibrations by B3LYP-D4 in C-PCM water, in PySCF, 8 runs (27 atoms): 459 to 657 s each on 32 vCPUs (AMD EPYC, Intel Xeon).", "search by a learned potential (OrbMol-v2) plus a model of solvation, 2 runs (12 to 15 atoms): 170 to 333 s each on 16 vCPUs (AMD EPYC).", "relaxation of the lowest candidates by B3LYP-D4 in C-PCM water, in PySCF, 5 runs (2 to 15 atoms): 12 to 198 s each on 4 vCPUs (AMD EPYC, Intel Xeon).", "vibrations by B3LYP-D4 in C-PCM water, in PySCF (15 atoms): 179 s on 16 vCPUs (AMD EPYC).", "vibrations by B3LYP-D4 in C-PCM water, in PySCF, 4 runs (2 to 12 atoms): 7 to 189 s each on 4 vCPUs (AMD EPYC).", "search by a learned potential (OrbMol-v2) plus a model of solvation, 3 runs (2 to 9 atoms): 11 to 204 s each on 4 vCPUs (AMD EPYC).", "def2-TZVPD single points in PySCF, in four functionals in SMD water, and in ωB97M-V also in C-PCM and a vacuum, 8 runs (27 atoms): 562 to 783 s each on 8 vCPUs (AMD EPYC, Intel Xeon).", "def2-TZVPD single points in PySCF, in four functionals in SMD water, and in ωB97M-V also in C-PCM and a vacuum, 5 runs (2 to 15 atoms): 11 to 300 s each on 4 vCPUs (AMD EPYC, Intel Xeon)."]}